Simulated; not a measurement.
{"fragment": "Me-amd", "formula": "C4H9N2", "abbreviations": {"Me-amd": "N,N'-dimethylacetamidinate, C4H9N2"}, "face": "Ru(0001)", "about": "Part of a network of reactions for the thermal atomic layer deposition of Ru on itself. The slab was cut from the crystal at rev-vdW-DF2's lattice (a = 2.711, c = 4.276 Å), and is 6.4 Å thick, with its lowest 50% of atoms held. In rev-vdW-DF2's tests of this slab with Cl, CO and an adatom, a finer k-mesh than the energies' moved an energy of adsorption by up to 0.01 eV (0.5%), a wider cell (where the site was the same) by 0.01 eV (0.6%), and more held layers by 0.07 eV (3.3%), where the percentages are of those energies' mean size.", "method": "Plane-wave PAW DFT. rev-vdW-DF2 made the structures and vibrations, from starts that learned potentials proposed, and r²SCAN+rVV10, optB88-vdW and RPBE are single points on those structures. optB88-vdW is close kin to rev-vdW-DF2, so their agreement shows little, and RPBE has no dispersion, so it binds large fragments too weakly. A star marks what is adsorbed. Each fragment is alone in its cell on a clean face, where a film that grows is crowded and rough. Energies are electronic, with no zero-point energy unless they say so. The slab is Ru64, with its lowest 32 atoms held, in a cell of 1.02 nm² by 25 Å, with a dipole correction. Its k-mesh is 2×2 shifted for structures and 3×3 shifted for energies, which are extrapolated from a Gaussian smearing of 0.2 eV. Each energy had a search for lower electronic states. rev-vdW-DF2's also tested for a magnet, and the other methods have spin only where it found one. Free molecules and solids were relaxed in rev-vdW-DF2 too, in cells and meshes of their own, and each method has one cutoff for them and the slab. Atoms count as bonded within 1.22 times the sum of their covalent radii plus 0.1 Å, and hollows of different stacking aren't told apart. Wavenumbers are with the slab held still, so by the reduced mass the stretch of a bond to one of its atoms is too low, by up to about half where that atom is much the lighter.", "search": "The learned potential PET-MAD relaxed 64 starts, which were made by docking it at random sites. It then tried 32 changes to the lowest. Another learned potential relaxed 96 more starts. DFT relaxed 2 of the proposed structures.", "known_errors": ["Against 9 binding energies of H, O and small molecules on Ru, Rh and Ir, derived from measurements, the mean absolute error was 0.33 eV (29% of the mean size) in rev-vdW-DF2, 0.49 (43%) in r²SCAN+rVV10, 0.33 (29%) in optB88-vdW and 0.29 (25%) in RPBE. In rev-vdW-DF2, all of them were too strong. RPBE's error is mostly that of NH₃ and two alkanes, which it binds too weakly or not at all. In rev-vdW-DF2, 7 differences between them of over 0.2 eV (0.61 on average) were 25% off, and 100% had the right sign. So rev-vdW-DF2 missed our pass mark (0.2 eV and 25%, with differences under 50% off and 85% right in sign). Trends between faces are barely tested. No measured case had a halogen, a precursor or a large ligand, or was on Mo or a compound.", "A random 75 early fragments were searched again, about three times as hard and from another seed. In rev-vdW-DF2 that found a state over 0.1 eV lower (3% of a mean formation energy) in 6 of them, by at most 0.8 eV. The larger ones among them had had about 50 to 65 starts on PET-MAD, where later ones have 112."], "formation_energy_eV": {"reaction": "4 CH4(g) + 2 NH3(g) → Me-amd* + 6.5 H2(g)", "rev-vdW-DF2": 2.53, "r²SCAN+rVV10": 2.86, "optB88-vdW": 2.47, "RPBE": 4.89, "range": "2.42 eV, 76% of their mean size (0.39 eV without RPBE)", "signs": "agree"}, "in_rev-vdW-DF2": {"bonded": "N to 2 Ru; N to 1 Ru", "bonds_to_the_slab_Å": {"N5–Ru(s)": [2.23, 2.25], "N11–Ru(s)": [2.08]}, "own_bonds_Å": {"C1–N5": 1.47, "N5–C6": 1.39, "C6–C7": 1.5, "C6–N11": 1.31, "N11–C12": 1.46}, "bader_charge_e": -0.35, "bader_charges_e": {"C1": 0.31, "N5": -1.04, "C6": 0.99, "C7": 0.02, "N11": -1.12, "C12": 0.32}, "work_function_eV": {"clean": 5.3, "with_it": 3.78}, "d_band_centre_of_the_bonded_atoms_when_clean_eV": -1.46, "largest_move_of_a_slab_atom_Å": 0.06, "wavenumbers_cm-1": "41 66 107 110 121 137 216 232 249 288 333 386 438 519 537 608 796 944 1000 1016 1053 1072 1089 1115 1127 1284 1337 1352 1376 1398 1407 1414 1427 1455 1467 1534 2679 2890 2918 2941 2947 2983 2984 3022 3068", "poses_and_their_eV_above_it_on_the_structures_mesh": [["N to 2 Ru; N to 1 Ru", 0.0], ["N to 1 Ru (×2)", 0.07]], "structure_Å": "C1 0.00 0.00 2.61; H2 0.38 0.65 3.41; H3 -0.72 -0.73 3.01; H4 -0.58 0.71 1.96; N5 1.10 -0.63 1.86; C6 2.03 -1.28 2.66; C7 1.75 -1.45 4.13; H8 2.34 -2.27 4.56; H9 0.69 -1.68 4.30; H10 1.98 -0.53 4.69; N11 3.11 -1.76 2.11; C12 4.16 -2.36 2.94; H13 4.31 -1.81 3.88; H14 5.11 -2.34 2.38; H15 3.93 -3.42 3.15; Ru(s) 0.51 -1.79 0.05; Ru(s) 1.83 0.48 0.05; Ru(s) 3.23 -1.83 0.03"}, "run_times": ["a search for a fragment's poses with the learned potential PET-MAD (79 atoms): 188 s on 16 vCPUs (AMD EPYC).", "relaxations with a learned potential, and not DFT (79 atoms): 18 s on one shared H100.", "rev-vdW-DF2 relaxation of a slab, 3 runs (64 to 79 atoms): 29 to 92 s each on 16 vCPUs (AMD EPYC).", "rev-vdW-DF2 single point on a slab, with a search for lower electronic states, 4 runs (64 to 79 atoms): 18 to 319 s each on 16 vCPUs (AMD EPYC).", "r²SCAN+rVV10 single point on a slab, with a search for lower electronic states, 2 runs (64 to 79 atoms): 115 to 231 s each on 16 vCPUs (AMD EPYC).", "optB88-vdW single point on a slab, with a search for lower electronic states, 2 runs (64 to 79 atoms): 35 to 63 s each on 16 vCPUs (AMD EPYC).", "RPBE single point on a slab, with a search for lower electronic states, 2 runs (64 to 79 atoms): 31 to 39 s each on 16 vCPUs (AMD EPYC).", "rev-vdW-DF2 force constants of an adsorbate by finite differences in the DFT code, 3 runs (79 atoms): 349 to 407 s each on 16 vCPUs (AMD EPYC)."]}